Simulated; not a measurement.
{"formula": "YbTl", "space_group": "Pm-3m", "property": "plasma frequency and Fermi velocity", "method": {"name": "r²SCAN", "program": "The DFT code and BoltzTraP2 26.3.1", "known_error": "In our tests on 28 metals, its plasma frequencies missed the measured ones by 13% in the median and were mostly too high, most of all in the magnets Fe and FeSn, at 1.7 and 2.6 times the measured."}, "notes": ["BoltzTraP2 interpolated the bands from 330 irreducible k-points. The sums over the Fermi surface are at 300 K, without spin–orbit coupling. The plasma frequency is Drude's, unscreened. All electrons are taken to have one mean free path λ, which isn't calculated. Correlations that make electrons heavier are left out.", "The remaining notes are on the crystal's structure and ground state.", "r²SCAN binds trivalent Yb too weakly, by about 0.6 eV for each Yb atom beyond its usual error, and divalent YbCl₂ by 0.4, in our tests against measurement. It also puts Yb's filled 4f levels too high, which narrows the gap of a compound of divalent Yb or closes it."], "caution": "The crystal's structure or ground state is in some doubt; see the notes after the results.", "structure": {"cell": {"a": 3.8}, "sites": [["Yb", "1a", 0, 0, 0], ["Tl", "1b", 0.5, 0.5, 0.5]], "relaxed_in": "r²SCAN", "starting_structure": "a measured one from the Crystallography Open Database"}, "values": {"plasma_frequency_eV": 5.18, "rms_fermi_velocity_1e5_m_per_s": 6.45, "resistivity_times_mean_free_path_1e-16_ohm_m2": 12.3}, "ground_state": {"method": "r²SCAN", "program": "dft", "energy_above_hull_meV_per_atom": 0, "magnetic_order": "none"}, "notes_on_the_results": {"notes": ["The remaining notes are on the crystal's structure and ground state.", "Spin–orbit coupling takes the ground state's density of states at the Fermi level from 0.71 to 1.44 per eV per atom. So large a change may come from a sharp peak, and is then unreliable."]}, "run_times": {"this_property": ["r²SCAN single point with band energies, 5 runs (2 atoms, 864 k-points): from 3 s (bands at 60 k-points) to 7 s (bands at 320 k-points) on 4 vCPUs (AMD EPYC), summing to 29 s.", "BoltzTraP2, band interpolation and Boltzmann transport, 3 runs (2 atoms, 10 bands): from 19 s (140 irreducible k-points) to 21 s (60 irreducible k-points) on 4 vCPUs (AMD EPYC), summing to 59 s.", "Together these used 5.9 vCPU-minutes."]}}